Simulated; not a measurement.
{"formula": "LiCaPO4", "space_group": "P31c", "property": "piezoelectric response", "method": {"name": "r²SCAN, from the Berry phases and stresses of strained cells, the Born charges and the vibrations at Γ, at 0 K", "program": "dft", "known_error": "In our tests of r²SCAN on three crystals like wurtzite, d₃₃ was 2 to 20% from the measured one, and a soft crystal's coefficients, or those whose electrons' and atoms' parts largely cancel, can be much further off."}, "notes": ["The coefficients are the independent ones of one domain, in Voigt's notation, with x along a and y in the plane of a and b. e is for a held strain, and d for a free crystal. Both change sign in the inverted crystal.", "The remaining notes are on the crystal's structure and ground state.", "The gap in r²SCAN is typically 20 to 30% too narrow, by our tests."], "caution": "Some of these results are doubtful; see the notes after them.", "structure": {"cell": {"a": 7.493, "c": 9.98}, "sites": [["Li", "6c", 0.0415, 0.234, 0], ["Ca", "6c", 0.0157, 0.533, 0.2226], ["P", "2a", 0, 0, 0.245], ["P", "2b", "1/3", "2/3", 0.5002], ["P", "2b", "1/3", "2/3", 0.9287], ["O", "2a", 0, 0, 0.3998], ["O", "2b", "1/3", "2/3", 0.0829], ["O", "2b", "1/3", "2/3", 0.3452], ["O", "6c", 0.1036, 0.8786, 0.1917], ["O", "6c", 0.1646, 0.4589, 0.5543], ["O", "6c", 0.2144, 0.4464, 0.8718]], "relaxed_in": "r²SCAN", "starting_structure": "a measured one from the Crystallography Open Database"}, "values": {"largest_longitudinal_e_C_per_m2": null, "largest_longitudinal_d_pC_per_N": null, "largest_shear_d_pC_per_N": null, "size_of_hydrostatic_d_pC_per_N": null, "largest_longitudinal_g_mV_m_per_N": null, "largest_thickness_coupling_k2_percent": null, "largest_shear_thickness_coupling_k2_percent": null, "largest_clamped_film_e31f_C_per_m2": null, "largest_harvesting_figure_GPa": null, "e_C_per_m2": null, "d_pC_per_N": null}, "ground_state": {"method": "r²SCAN", "program": "dft", "energy_above_hull_meV_per_atom": 4, "magnetic_order": "none"}, "notes_on_the_results": {"notes": ["The numbers that follow are only as calculated, and are too unsure to count as results. A small error in the forces would change the coefficients e by more than a quarter, mostly through the vibration at 41 cm⁻¹. That vibration's kinetic energy is 83% O and 16% Ca.", "Piezoelectric stress coefficients, with x along a and y in the plane of a and b: e₁₁ = 0.49, e₁₅ = 0.15, e₃₁ = 2.07 and e₃₃ = 2.23 C/m². Strain coefficients, for a free crystal, as calculated but too unsure to count: d₁₁ = 7.5, d₁₅ = 4.5, d₃₁ = 26.3 and d₃₃ = 8.4 pC/N.", "Elastic constants, with the atoms free and no field: C₁₁ = 70.7, C₁₂ = 1.8, C₁₃ = 19.8, C₃₃ = 141, C₄₄ = 49.6 and C₁₅ = −4.7 GPa.", "The longitudinal e is largest in size along c, at +2.23 C/m². Of that, −0.08 comes from the electrons with the atoms held, and +2.31 from the atoms' shifts, which follow the vibration at 41 cm⁻¹ (83% O and 16% Ca, by kinetic energy).", "The coupling k² of a plate's longitudinal thickness vibration is too unsure to count as a result, since a strain or a vibration is so soft that a small error in its stiffness would change it by more than a quarter. A shear thickness vibration's k² is up to 9.3%, with the normal along the lattice's [1 −1 0]. Its motion is along (x, y, z) = (0.48, 0.83, 0.27), with an e of 0.52 C/m² in size and a stiffness at zero field of 33.1 GPa.", "A clamped film's transverse coefficient e₃₁,f is too unsure to count as a result, since a small error in the forces would change it by more than a quarter.", "The strain coefficients d are too unsure to count one by one, since together they would change by more than a quarter with C₁₁, C₂₂, … C₆₆ each 1 GPa stiffer and the vibrations stiffer by their likely error. Most of that change comes from the vibrations, the lowest of which is at 41 cm⁻¹. So stiffened, the largest longitudinal d would be 10.5 pC/N and the largest shear coefficient would be 14.1 pC/N. A plate's largest voltage coefficient g is less sensitive, and is 141 mV m/N in size, with the field along (x, y, z) = (0.96, 0.00, 0.30). The hydrostatic coefficient is too unsure to count as a result, since a small error in the forces would change it by more than a quarter. The least principal strain coefficient for a field along the polar axis is too unsure to count as a result, since a small error in the forces would change it by more than a quarter.", "Those oversensitive figures came out as follows: the longitudinal k² 17.5%, e₃₁,f 1.92 C/m², e₃₁,f²/ε 20.4 GPa, the largest longitudinal d 17.6 pC/N, the largest shear coefficient 18.8 pC/N, the hydrostatic coefficient 61.0 pC/N and the least principal strain coefficient 8.4 pC/N."]}, "run_times": {"this_property": ["r²SCAN DFPT Γ-point phonons, permittivity and Born charges with their ground state (42 atoms, 3×3×3 k-mesh, further k-points of its own for the field's response): 3.9 min on 16 vCPUs (Intel Xeon).", "r²SCAN single point with Berry-phase polarisation (42 atoms, 48 k-points): 43 s on 4 vCPUs (Intel Xeon).", "r²SCAN single point with Berry-phase polarisation, 4 runs (42 atoms, 48 k-points): 11 to 38 s each on 16 vCPUs, summing to 1.7 min.", "Together these used 93 vCPU-minutes."]}}